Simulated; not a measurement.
{"formula": "Na2PuSbSe4", "space_group": "P2/m", "property": "electric field gradients and quadrupole couplings", "method": {"name": "r²SCAN+rVV10", "program": "dft", "known_error": "In our tests on 74 crystals, none a known magnet or with a U, 83 quadrupole couplings lay typically 10% from the measured ones, but small ones can be far off, and in four salts with nearly degenerate d orbitals Fe's Mössbauer splittings were mostly 1.6 to 3 times too large."}, "notes": ["The gradients are for atoms at rest. Vzz is the tensor's principal value of largest size. A coupling is the size of eQVzz/h, for the isotope's tabulated quadrupole moment Q (Stone, IAEA, INDC(NDS)-0833, 2021). A site's number counts its element's sites in the structure's order.", "Spin–orbit coupling is left out, which can move the gradients at and beside Pu and Sb. In our tests it moved some heavy elements' by next to nothing, and Bi's in Bi₂Se₃ by over half.", "The gradients are those of the magnetic state, whose order, uneven filling of the orbitals or slight distortion can give a site a gradient or an asymmetry that the structure's symmetry forbids. Where it makes a site's atoms differ, the largest is given. An NQR line leaves out the hyperfine field of that order, which would split it.", "The remaining notes are on the crystal's structure and ground state.", "A partly filled 5f shell has several states in r²SCAN, and a calculation can end in one that is up to 0.1 eV per atom above the lowest, with another gap and another ranking of the magnetic orders.", "r²SCAN puts the filled 5f levels of plutonium too high and the empty ones too low, so the real gap may be much wider than r²SCAN's.", "The ground state leaves out spin–orbit coupling, which may narrow its gap.", "r²SCAN+rVV10 can choose the wrong magnetic order, or give one to a crystal that really has none."], "caution": "Some of these results are doubtful; see the notes after them.", "values": {"sites": {"Na1": {"Vzz_1e21_V_per_m2": -0.103, "asymmetry": 0.67, "isotope": "23Na", "quadrupole_coupling_size_MHz": 0.26, "highest_NQR_line_MHz": 0.139}, "Na2": {"Vzz_1e21_V_per_m2": -0.126, "asymmetry": 0.49, "isotope": "23Na", "quadrupole_coupling_size_MHz": 0.318, "highest_NQR_line_MHz": 0.165}, "Pu": {"Vzz_1e21_V_per_m2": null}, "Sb": {"Vzz_1e21_V_per_m2": 2.15, "asymmetry": 0.98, "isotope": "121Sb", "quadrupole_coupling_size_MHz": 28.2, "highest_NQR_line_MHz": 7.49}, "Se1": {"Vzz_1e21_V_per_m2": 15.2, "asymmetry": 0.03}, "Se2": {"Vzz_1e21_V_per_m2": -18.2, "asymmetry": 0.11}}}, "structure": {"cell": {"a": 7.262, "b": 4.163, "c": 7.273, "beta": 109.34}, "sites": [["Na", "1a", 0, 0, 0], ["Na", "1e", 0.5, 0.5, 0], ["Pu", "1f", 0, 0.5, 0.5], ["Sb", "1g", 0.5, 0, 0.5], ["Se", "2m", 0.2492, 0, 0.7352], ["Se", "2n", 0.2583, 0.5, 0.2625]], "relaxed_in": "r²SCAN+rVV10", "starting_structure": "a calculated one from the Alexandria database"}, "ground_state": {"method": "r²SCAN+rVV10", "program": "dft", "energy_above_hull_meV_per_atom": 14, "magnetic_order": "ferromagnetic", "kind_of_order_is_decided_in_this_method": false}, "notes_on_the_results": {"notes": ["In 10²¹ V/m², Vzz comes out as +7.78 (asymmetry 0.76) at Pu. That isn't given as a value, since the f shell may be partly filled, and this calculation can't be relied on for which of its orbitals are filled.", "By Löwdin's projections, Sb's p orbital along the axis of Vzz holds 0.75 electrons, and the two across it 0.78 each on average. These counts move charge from anions to cations, so they compare only between sites with like neighbours, and to about 0.03 electron. In our tests an imbalance of under 0.2 electron followed the gradient poorly.", "Where the asymmetry is near 1, Vzz's sign and axis say little.", "The remaining notes are on the crystal's structure and ground state.", "The ground state's moments on plutonium are the spins alone, without the orbital moments that spin–orbit coupling brings. The real moments on plutonium, and their order, may be quite different, or they may vanish.", "The magnetic order is undecided, since the lowest states are too close to rank with confidence.", "The gap depends on the order: in r²SCAN+rVV10 and on the same k-points, another state, with opposed spins and no net moment, has a gap that is 0.09 eV wider."]}, "run_times": {"this_property": ["r²SCAN+rVV10 single point with electric field gradients (8 atoms, 224 k-points, spin-polarised): 51 s on 16 vCPUs (AMD EPYC).", "r²SCAN+rVV10 single point (8 atoms, 224 k-points, spin-polarised): 2.1 min on 16 vCPUs (Intel Xeon).", "Together these used 48 vCPU-minutes."]}}